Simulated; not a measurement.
{"formula": "Li2(NH3)8Te2", "space_group": "P-1", "property": "electric field gradients and quadrupole couplings", "method": {"name": "r²SCAN+rVV10", "program": "dft", "known_error": "In our tests on 74 crystals, 83 quadrupole couplings of various elements lay typically 10% from the measured ones, and within 25% four times in five, though small ones can be far off."}, "notes": ["The gradients are for atoms at rest. Vzz is the tensor's principal value of largest size. A coupling is the size of eQVzz/h, for the isotope's tabulated quadrupole moment Q (Stone, IAEA, INDC(NDS)-0833, 2021). A site's number counts its element's sites in the structure's order.", "Spin–orbit coupling is left out, which can move the gradients at and beside Te. In our tests it moved some heavy elements' by next to nothing, and Bi's in Bi₂Se₃ by over half.", "Our tests had no ²H, and no ¹⁴N in a molecule. Where water or a CH₃, NH₃ or NH₄ group turns, a measured coupling is an average, and can be far smaller.", "The remaining notes are on the crystal's structure and ground state.", "With spin–orbit coupling a gap in r²SCAN+rVV10 is usually too narrow, so it needn't be nearer the real one than the gap without."], "caution": "The crystal's structure or ground state is in some doubt; see the notes after the results.", "structure": {"cell": {"a": 6.648, "b": 7.193, "c": 8.372, "alpha": 77.09, "beta": 66.33, "gamma": 86.26}, "sites": [["Li", "2i", 0.2021, 0.419, 0.2074], ["N", "2i", 0.0469, 0.6879, 0.5522], ["N", "2i", 0.092, 0.6607, 0.0799], ["N", "2i", 0.2631, 0.1674, 0.1141], ["N", "2i", 0.4713, 0.4829, 0.2519], ["H", "2i", 0.0284, 0.7274, 0.1847], ["H", "2i", -0.0392, 0.6382, 0.0525], ["H", "2i", 0.0355, 0.2285, 0.5166], ["H", "2i", 0.1146, 0.0959, 0.1716], ["H", "2i", 0.1434, 0.6033, 0.4708], ["H", "2i", 0.1516, 0.7781, 0.5623], ["H", "2i", 0.1874, 0.7622, -0.027], ["H", "2i", 0.3359, 0.1439, 0.9878], ["H", "2i", 0.356, 0.0969, 0.1801], ["H", "2i", 0.3941, 0.5303, 0.8589], ["H", "2i", 0.4972, 0.6059, 0.2836], ["H", "2i", 0.4767, 0.3738, 0.3521], ["Te", "2i", 0.3546, 0.0573, 0.6528]], "relaxed_in": "r²SCAN+rVV10", "starting_structure": "a measured one from the Crystallography Open Database"}, "values": {"sites": {"Li": {"Vzz_1e21_V_per_m2": -0.051, "asymmetry": 0.21, "isotope": "7Li", "quadrupole_coupling_size_MHz": 0.049, "highest_NQR_line_MHz": 0.025}, "N1": {"Vzz_1e21_V_per_m2": -7.28, "asymmetry": 0.07, "Vzz_axis": "at 68° to the line to its nearest atom, an H", "isotope": "14N", "quadrupole_coupling_size_MHz": 3.6, "highest_NQR_line_MHz": 2.76}, "N2": {"Vzz_1e21_V_per_m2": -7.13, "asymmetry": 0.08, "Vzz_axis": "at 67° to the line to its nearest atom, an H", "isotope": "14N", "quadrupole_coupling_size_MHz": 3.52, "highest_NQR_line_MHz": 2.71}, "N3": {"Vzz_1e21_V_per_m2": -7.08, "asymmetry": 0.07, "Vzz_axis": "at 67° to the line to its nearest atom, an H", "isotope": "14N", "quadrupole_coupling_size_MHz": 3.5, "highest_NQR_line_MHz": 2.69}, "N4": {"Vzz_1e21_V_per_m2": -7.12, "asymmetry": 0.08, "Vzz_axis": "at 69° to the line to its nearest atom, an H", "isotope": "14N", "quadrupole_coupling_size_MHz": 3.52, "highest_NQR_line_MHz": 2.71}, "H1": {"Vzz_1e21_V_per_m2": 3.51, "asymmetry": 0.09, "isotope": "2H", "quadrupole_coupling_size_MHz": 0.242, "highest_NQR_line_MHz": 0.187}, "H2": {"Vzz_1e21_V_per_m2": 3.63, "asymmetry": 0.09, "isotope": "2H", "quadrupole_coupling_size_MHz": 0.251, "highest_NQR_line_MHz": 0.194}, "H3": {"Vzz_1e21_V_per_m2": 3.34, "asymmetry": 0.11, "isotope": "2H", "quadrupole_coupling_size_MHz": 0.231, "highest_NQR_line_MHz": 0.18}, "H4": {"Vzz_1e21_V_per_m2": 3.43, "asymmetry": 0.11, "isotope": "2H", "quadrupole_coupling_size_MHz": 0.237, "highest_NQR_line_MHz": 0.184}, "H5": {"Vzz_1e21_V_per_m2": 3.67, "asymmetry": 0.11, "isotope": "2H", "quadrupole_coupling_size_MHz": 0.254, "highest_NQR_line_MHz": 0.197}, "H6": {"Vzz_1e21_V_per_m2": 3.42, "asymmetry": 0.11, "isotope": "2H", "quadrupole_coupling_size_MHz": 0.236, "highest_NQR_line_MHz": 0.184}, "H7": {"Vzz_1e21_V_per_m2": 3.31, "asymmetry": 0.1, "isotope": "2H", "quadrupole_coupling_size_MHz": 0.229, "highest_NQR_line_MHz": 0.177}, "H8": {"Vzz_1e21_V_per_m2": 3.53, "asymmetry": 0.1, "isotope": "2H", "quadrupole_coupling_size_MHz": 0.244, "highest_NQR_line_MHz": 0.189}, "H9": {"Vzz_1e21_V_per_m2": 3.28, "asymmetry": 0.11, "isotope": "2H", "quadrupole_coupling_size_MHz": 0.227, "highest_NQR_line_MHz": 0.176}, "H10": {"Vzz_1e21_V_per_m2": 3.65, "asymmetry": 0.1, "isotope": "2H", "quadrupole_coupling_size_MHz": 0.252, "highest_NQR_line_MHz": 0.195}, "H11": {"Vzz_1e21_V_per_m2": 3.37, "asymmetry": 0.12, "isotope": "2H", "quadrupole_coupling_size_MHz": 0.233, "highest_NQR_line_MHz": 0.182}, "H12": {"Vzz_1e21_V_per_m2": 3.39, "asymmetry": 0.1, "isotope": "2H", "quadrupole_coupling_size_MHz": 0.234, "highest_NQR_line_MHz": 0.182}, "Te": {"Vzz_1e21_V_per_m2": 85.4, "asymmetry": 0.04}}}, "ground_state": {"method": "r²SCAN+rVV10", "program": "dft", "energy_above_hull_meV_per_atom": 0, "magnetic_order": "none"}, "notes_on_the_results": {"notes": ["By Löwdin's projections, N1's p orbital along the axis of Vzz holds 1.78 electrons, and the two across it 1.32 each on average; N2's p orbital along the axis of Vzz holds 1.76 electrons, and the two across it 1.32 each on average; N4's p orbital along the axis of Vzz holds 1.78 electrons, and the two across it 1.32 each on average. These counts move charge from anions to cations, so they compare only between sites with like neighbours, and to about 0.03 electron. In our tests such counts followed large changes of a gradient, but not always those of about 10%.", "The remaining notes are on the crystal's structure and ground state.", "In our tests on crystals of molecules, so narrow a gap in r²SCAN+rVV10 was typically 25 to 40% narrower than HSE06's, which may itself be too narrow."]}, "run_times": {"this_property": ["r²SCAN+rVV10 single point with electric field gradients (36 atoms, 112 k-points): 12 s on 16 vCPUs (AMD EPYC).", "r²SCAN+rVV10 single point (36 atoms, 112 k-points): 20 s on 16 vCPUs (AMD EPYC).", "Together these used 8.5 vCPU-minutes."]}}